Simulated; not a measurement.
{"formula": "BaMgIrO6", "space_group": "P312", "property": "Mössbauer parameters", "of": {"nucleus": "193Ir"}, "method": {"name": "r²SCAN", "program": "dft", "known_error": "These runs use the DFT code's usual PAW data, as the ground state did."}, "notes": ["The hyperfine field rests on the calculated magnetic order, leaves out its orbital and dipolar parts, which can be as large, and isn't given as a value. It has hardly been tested at this nucleus, and may be several times off.", "Spin–orbit coupling is left out, which can move the gradients at and beside Ir. In our tests it moved some heavy elements' by next to nothing, and Bi's in Bi₂Se₃ by over half.", "The gradients are those of the magnetic state, whose order, uneven filling of the orbitals or slight distortion can give a site a gradient or an asymmetry that the structure's symmetry forbids.", "The gradient at Ir depends on how its open d shell is filled, which spin–orbit coupling, left out here, can change. In our tests on four salts of Fe with nearly degenerate d orbitals, the splittings were mostly 1.6 to 3 times too large.", "The remaining notes are on the crystal's structure and ground state.", "With spin–orbit coupling a gap in r²SCAN is usually too narrow, so it needn't be nearer the real one than the gap without.", "The magnetic orders were compared without spin–orbit coupling, which is strong on Ir, and can change which is lowest.", "r²SCAN can choose the wrong magnetic order, or give one to a crystal that really has none."], "caution": "The crystal's structure or ground state is in some doubt; see the notes after the results.", "structure": {"cell": {"a": 5.275, "c": 5.582}, "sites": [["Ba", "1a", 0, 0, 0], ["Mg", "1d", "1/3", "2/3", 0.5], ["Ir", "1f", "2/3", "1/3", 0.5], ["O", "6l", 0.4047, 0.0252, 0.6942]], "relaxed_in": "r²SCAN", "starting_structure": "a calculated one from the Alexandria database"}, "values": {"sites": {"Ir": {"isomer_shift_mm_per_s": 2.42, "quadrupole_splitting_mm_per_s": -5.49, "Vzz_1e21_V_per_m2": -35.5, "asymmetry": 0.13, "Vzz_axis": "along c", "contact_hyperfine_field_T": null}}}, "ground_state": {"method": "r²SCAN", "program": "dft", "energy_above_hull_meV_per_atom": 162, "magnetic_order": "antiferromagnetic"}, "notes_on_the_results": {"notes": ["The parameters are for atoms at rest. Velocities are for the γ ray of 73 keV. The splitting has the sign of eQVzz, for the ground level's tabulated quadrupole moment Q of +751 mb (Stone, IAEA, INDC(NDS)-0833, 2021).", "At Ir the calculation gives a contact hyperfine field of size 27.0 T.", "By Löwdin's projections in the DFT code, Ir's d orbitals hold 6.34 electrons, and dxy + dx²−y² − (dxz + dyz)/2 − dz² is −0.21, with z along the axis of Vzz. These counts move charge from anions to cations, so they compare only between sites with like neighbours, and to about 0.03 electron. A positive imbalance makes Vzz more positive, but uneven p orbitals, which aren't counted, often outweigh it.", "The isomer shift is against Ir metal, from the density at the nucleus by a straight line that is fitted to the measured shifts of 7 sites. So few sites make the known error itself unsure, and five of them are complex ions, which we calculated in salts of our own choice.", "The remaining notes are on the crystal's structure and ground state.", "Without a U, the gap in r²SCAN of a compound with moments on an open d shell can be several times too narrow."]}, "run_times": {"this_property": ["r²SCAN single point with electric field gradients (18 atoms, 500 k-points, spin-polarised): 2.2 min on 16 vCPUs (Intel Xeon).", "r²SCAN single point (18 atoms, 500 k-points, spin-polarised): 3.2 min on 16 vCPUs (Intel Xeon).", "Together these used 86 vCPU-minutes."]}}